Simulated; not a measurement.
{"formula": "MgIrCuZn", "space_group": "Pmmm", "property": "Bader charges", "method": {"name": "r²SCAN, with Bader's analysis of the density", "program": "our DFT code", "known_error": "In our tests on over 100 crystals, our DFT code's and VASP's mean charges of an element differed by 0.01 e in the median, and by about 0.3 e at most, in perchlorates, where our DFT code's match a calculation with all the electrons."}, "notes": ["A Bader charge is not an oxidation state: in a salt it's usually smaller, and in an alloy it also counts how the atoms share the space.", "Our own script averages the atoms' charges, and gives any maximum of the density on a bond between two like atoms of a non-metal or metalloid to those atoms.", "Electrons between the atoms, as in an electride, count as an atom's unless the density has a maximum there.", "The values leave out spin–orbit coupling."], "structure": {"cell": {"a": 3.631, "b": 3.845, "c": 3.941}, "sites": [["Mg", "1a", 0, 0, 0], ["Ir", "1d", 0.5, 0, 0.5], ["Cu", "1f", 0.5, 0.5, 0], ["Zn", "1g", 0, 0.5, 0.5]], "relaxed_in": "r²SCAN", "starting_structure": "a calculated one from the Alexandria database"}, "values": {"mean_charges_e": {"Mg": 1.61, "Ir": -1.42, "Cu": -0.3, "Zn": 0.11}, "mean_basin_volumes_Å3": {"Mg": 5.0, "Ir": 22.6, "Cu": 14.3, "Zn": 13.1}}, "ground_state": {"method": "r²SCAN", "program": "our DFT code", "energy_above_hull_meV_per_atom": 39, "magnetic_order": "none"}, "run_times": {"this_property": ["Our DFT code, r²SCAN single point with Bader charges (4 atoms, 3,744 k-points): 27 s on 4 vCPUs (AMD EPYC)."]}}